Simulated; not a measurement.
{"formula": "RhPd4Pt4", "space_group": "I4/mmm", "property": "Bader charges", "method": {"name": "r²SCAN, with Bader's analysis of the density", "program": "our DFT code", "known_error": "In our tests on over 100 crystals, our DFT code's and VASP's mean charges of an element differed by 0.01 e in the median, and by about 0.3 e at most, in perchlorates, where our DFT code's match a calculation with all the electrons."}, "notes": ["A Bader charge is not an oxidation state: in a salt it's usually smaller, and in an alloy it also counts how the atoms share the space.", "Our own script averages the atoms' charges, and gives any maximum of the density on a bond between two like atoms of a non-metal or metalloid to those atoms.", "Electrons between the atoms, as in an electride, count as an atom's unless the density has a maximum there.", "The values leave out spin–orbit coupling.", "The remaining notes are on the crystal's structure and ground state.", "The magnetic orders were compared without spin–orbit coupling, which is strong on Rh, and can change which is lowest.", "r²SCAN can give a metal moments that are too large, or that the real one lacks, and can choose the wrong order."], "values": {"mean_charges_e": {"Rh": 0.27, "Pd": 0.08, "Pt": -0.15}, "mean_basin_volumes_Å3": {"Rh": 13.7, "Pd": 14.2, "Pt": 16.1}}, "structure": {"cell": {"a": 8.317, "c": 3.908}, "sites": [["Rh", "2a", 0, 0, 0], ["Pd", "8i", 0.3313, 0, 0], ["Pt", "8h", 0.3348, 0.3348, 0]], "relaxed_in": "r²SCAN", "starting_structure": "a calculated one from the Alexandria database"}, "ground_state": {"method": "r²SCAN", "program": "our DFT code", "energy_above_hull_meV_per_atom": 23, "magnetic_order": "ferromagnetic"}, "run_times": {"this_property": ["Our DFT code, r²SCAN single point with Bader charges (9 atoms, 648 k-points, spin-polarised): 96 s on 4 vCPUs (AMD EPYC)."]}}